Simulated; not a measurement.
{"formula": "TaO", "space_group": "Pm-3m", "property": "optical response and colour of a metal", "method": {"name": "r²SCAN", "program": "dft", "known_error": "In our tests on 21 metals, its reflectance near 633 nm missed the measured one by 4 percentage points in the median, but by 19 to 28 in copper, TiN and AuAl₂, and in an earlier test by 38 in VN."}, "notes": ["The spectrum is that of independent particles, without local fields or spin–orbit coupling. The free electrons' damping isn't calculated, but taken as 0.1 eV. The transitions between bands are smeared by 0.1 eV, and their lifetimes, which would smooth peaks and dips, are left out.", "A reflectance is a flat surface's at normal incidence, and the colour is that of its mirror reflection in daylight. They and ε are means over polarisations. The film is free-standing and has that mean ε, and the sunlight is AM1.5G. The sphere is far smaller than the wavelength, and a value for a range is a mean over photon energy. The dip is the lowest clear local minimum from 390 to 750 nm, and its place is only rough.", "The lowest plasmon is taken as the first energy at which ε₁ rises through zero with an ε₂ under 2, or under 5 if that zero is sharp. The strongest peak of energy loss can lie far higher. Over 8 eV ε₁ often grazes zero, so the plasmon can be many eV wide, and another zero could have counted. Its energy hasn't been tested against measurement."], "structure": {"cell": {"a": 4.208}, "sites": [["Ta", "3c", 0, 0.5, 0.5], ["O", "3d", 0.5, 0, 0]], "relaxed_in": "r²SCAN", "starting_structure": "a calculated one from the Alexandria database"}, "values": {"unscreened_plasma_energy_of_free_electrons_eV": 5.37, "lowest_plasmon_eV": 13.42, "interband_onset_eV": null, "reflectance_percent": {"450 nm": 54, "550 nm": 45, "633 nm": 51, "650 nm": 49}, "permittivity_at_633_nm": {"ε1": 2.4, "ε2": 19}, "dip_in_reflectance": {"wavelength_nm": 740, "reflectance_percent": 44}, "interband_ε2": {"0.5 eV": 7.9, "0.75 eV": 15, "1 eV": 28, "1.25 eV": 18, "1.5 eV": 13, "2 eV": 18, "3 eV": 11, "5 eV": 4.9}, "colour_CIELAB": {"L*": 75, "a*": 6, "b*": -6, "C*": 8}, "sunlight_absorbed_by_an_opaque_piece_percent": 44, "daylight_through_a_10_nm_film_percent": 28, "absorption_of_a_small_sphere_in_water_um2_per_um3": {"400 to 700 nm": 17, "700 to 1350 nm": 7.9}, "mean_interband_ε2_from_800_to_2500_nm": 18}, "ground_state": {"method": "r²SCAN", "program": "dft", "energy_above_hull_meV_per_atom": 23, "magnetic_order": "none"}, "notes_on_the_results": {"notes": ["The mean ε₁ first rises through zero at 1.59 eV, but with an ε₂ of 13 that is too damped to count as a plasmon. The lowest zero that is sharp, or has little loss, is the plasmon at 13.42 eV.", "Up to 8 eV, the mean ε₂ of the transitions between bands has local peaks of 28 at 1.0 eV, 18 at 2.0 eV, 20 at 2.5 eV and 7.6 at 6.2 eV. It is already over 1 at 0.3 eV, the lowest energy that is looked at, so no onset is given. A clear window, in which it stays under 1 just above the plasmon, is looked for only where the plasmon lies under 5 eV.", "Between 0.5 and 5 eV, a small sphere of it in water absorbs with its most prominent peak at 4.16 eV, where its cross-section for each volume is 70 μm² per μm³ and ε is −1.2 + 5.3i. The sphere's plasmon needs ε₁ near −3.5 and a small ε₂."]}, "run_times": {"this_property": ["r²SCAN single point with independent-particle optics (6 atoms, 864 k-points, 40 empty bands): 70 s on 4 vCPUs (AMD EPYC)."]}}